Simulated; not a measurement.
{"series": "The ions of M(CF3)(OMe)3, in the gas", "what_changes": "the central atom, M", "about": "These values are gathered from the members' own records, and the series may have further members that aren't given here. A pair of members is compared in the methods that have both. The methods disagree on it if two put it in opposite orders, each by more than any stated margin, and it's otherwise too close to tell if one is within that margin. Signs are counted likewise. A percentage is null where the mean size is within the margin. Agreement between methods doesn't show that they're right.", "quantities": [{"quantity": "the vertical ionisation energy, in eV", "methods_and_checks": ["Single points in PySCF, in a triple-zeta basis with diffuse functions (quadruple zeta for CCSD(T)), on ωB97X-D3(BJ) structures, with a shared spin–orbit shift and, unless the value is vertical, zero-point energy. A member may never have been made. The check that follows covers only the members that are marked as within it. On 24 measured vertical ionisation energies of transition metals' compounds (d⁰ and d¹⁰ halides and oxides, metallocenes and two carbonyls), ωB97M-V is off by a mean of 0.22 eV (2.3%), which passes the limit of 5% that was set beforehand, as do its trends."], "members": [{"member": "Ti(CF3)(OMe)3", "ωB97M-V": 10.11, "PBE0-D3(BJ)": 9.8, "r²SCAN-D4": 9.31, "B2GP-PLYP-D3(BJ)": 9.9}, {"member": "Zr(CF3)(OMe)3", "note": "ωB97M-V probably spreads the hole over the fluorines too widely. For 112 smaller fluorides where r²SCAN is similarly low, its vertical ionisation energy was a median 0.31 eV (2%) below CCSD(T)'s, and mostly 0.1 to 0.5 eV.", "ωB97M-V": 9.97, "PBE0-D3(BJ)": 9.53, "r²SCAN-D4": 9.03, "B2GP-PLYP-D3(BJ)": 9.85}, {"member": "Hf(CF3)(OMe)3", "note": "ωB97M-V probably spreads the hole over the fluorines too widely. For 112 smaller fluorides where r²SCAN is similarly low, its vertical ionisation energy was a median 0.31 eV (2%) below CCSD(T)'s, and mostly 0.1 to 0.5 eV.", "ωB97M-V": 10.22, "PBE0-D3(BJ)": 9.68, "r²SCAN-D4": 9.14, "B2GP-PLYP-D3(BJ)": 10.12}], "agreement": {"margin": 0.05, "all methods": {"on_each_member's_sign": {"agree": 3, "disagree": 0}, "on_each_pair's_order": {"agree": 1, "disagree": 1, "too_close_to_tell": 1}}, "PBE0-D3(BJ) against ωB97M-V": {"on_each_member's_sign": {"agree": 3, "disagree": 0}, "on_each_pair's_order": {"agree": 2, "disagree": 1}, "mean_difference": -0.43, "mean_absolute_difference_as_percent_of_the_mean_size": 4.3, "mean_absolute_difference_in_changes_between_members_as_percent_of_their_mean_size": 92.0}, "r²SCAN-D4 against ωB97M-V": {"on_each_member's_sign": {"agree": 3, "disagree": 0}, "on_each_pair's_order": {"agree": 2, "disagree": 1}, "mean_difference": -0.94, "mean_absolute_difference_as_percent_of_the_mean_size": 9.3, "mean_absolute_difference_in_changes_between_members_as_percent_of_their_mean_size": 112.0}, "B2GP-PLYP-D3(BJ) against ωB97M-V": {"on_each_member's_sign": {"agree": 3, "disagree": 0}, "on_each_pair's_order": {"agree": 2, "disagree": 0, "too_close_to_tell": 1}, "mean_difference": -0.143, "mean_absolute_difference_as_percent_of_the_mean_size": 1.4, "mean_absolute_difference_in_changes_between_members_as_percent_of_their_mean_size": 44.0}}}, {"quantity": "the adiabatic ionisation energy, in eV", "methods_and_checks": ["Single points in PySCF, in a triple-zeta basis with diffuse functions (quadruple zeta for CCSD(T)), on ωB97X-D3(BJ) structures, with a shared spin–orbit shift and, unless the value is vertical, zero-point energy. A member may never have been made. Each ion has the lowest form that any start reached. Other isomers weren't searched for, and may lie lower. The check that follows covers only the members that are marked as within it. On 23 measured adiabatic ionisation energies of transition metals' compounds (small oxides, carbonyls, Cp compounds and three monofluorides), ωB97M-V is off by a mean of 0.22 eV (2.9%), which passes the limit of 5% that was set beforehand, as do its trends."], "members": [{"member": "Ti(CF3)(OMe)3", "ωB97M-V": 8.89, "PBE0-D3(BJ)": 8.64, "r²SCAN-D4": 8.54, "B2GP-PLYP-D3(BJ)": 8.69}, {"member": "Zr(CF3)(OMe)3", "note": "Zr(CF3)(OMe)3⁺ has 1 stretched or broken F–C bond (2.88 Å) and 1 new Zr–F contact at a bonding distance (1.93 Å). So this value isn't comparable with an intact ion's. The methods disagree on the form of Zr(CF3)(OMe)3⁺: another is lower in PBE0-D3(BJ), by up to 0.10 eV.", "ωB97M-V": 8.61, "PBE0-D3(BJ)": 8.67, "r²SCAN-D4": 8.47, "B2GP-PLYP-D3(BJ)": 8.69}, {"member": "Hf(CF3)(OMe)3", "note": "Hf(CF3)(OMe)3⁺ has 1 stretched or broken C–F bond (2.89 Å) and 1 new Hf–F contact at a bonding distance (1.94 Å). So this value isn't comparable with an intact ion's.", "ωB97M-V": 8.72, "PBE0-D3(BJ)": 8.75, "r²SCAN-D4": 8.53, "B2GP-PLYP-D3(BJ)": 8.78}], "agreement": {"margin": 0.05, "all methods": {"on_each_member's_sign": {"agree": 3, "disagree": 0}, "on_each_pair's_order": {"agree": 1, "disagree": 1, "too_close_to_tell": 1}}, "PBE0-D3(BJ) against ωB97M-V": {"on_each_member's_sign": {"agree": 3, "disagree": 0}, "on_each_pair's_order": {"agree": 1, "disagree": 1, "too_close_to_tell": 1}, "mean_difference": -0.0533, "mean_absolute_difference_as_percent_of_the_mean_size": 1.3, "mean_absolute_difference_in_changes_between_members_as_percent_of_their_mean_size": 110.7}, "r²SCAN-D4 against ωB97M-V": {"on_each_member's_sign": {"agree": 3, "disagree": 0}, "on_each_pair's_order": {"agree": 2, "disagree": 0, "too_close_to_tell": 1}, "mean_difference": -0.227, "mean_absolute_difference_as_percent_of_the_mean_size": 2.6, "mean_absolute_difference_in_changes_between_members_as_percent_of_their_mean_size": 75.0}, "B2GP-PLYP-D3(BJ) against ωB97M-V": {"on_each_member's_sign": {"agree": 3, "disagree": 0}, "on_each_pair's_order": {"agree": 1, "disagree": 1, "too_close_to_tell": 1}, "mean_difference": -0.02, "mean_absolute_difference_as_percent_of_the_mean_size": 1.3, "mean_absolute_difference_in_changes_between_members_as_percent_of_their_mean_size": 100.0}}}, {"quantity": "the adiabatic electron affinity, in eV", "methods_and_checks": ["Single points in PySCF, in a triple-zeta basis with diffuse functions (quadruple zeta for CCSD(T)), on ωB97X-D3(BJ) structures, with a shared spin–orbit shift and, unless the value is vertical, zero-point energy. A member may never have been made. Each ion has the lowest form that any start reached. Other isomers weren't searched for, and may lie lower. The check that follows covers only the members that are marked as within it. On 36 measured adiabatic electron affinities of transition metals' compounds (mostly oxides and carbonyls, with only two halides), ωB97M-V is off by a mean of 0.20 eV (9.8%), which passes the limit of 12% that was set beforehand, as do its trends."], "members": [{"member": "Ti(CF3)(OMe)3", "ωB97M-V": 1.21, "PBE0-D3(BJ)": 1.0, "r²SCAN-D4": 0.72, "B2GP-PLYP-D3(BJ)": 0.85}, {"member": "Zr(CF3)(OMe)3", "ωB97M-V": 0.29, "PBE0-D3(BJ)": 0.26, "r²SCAN-D4": 0.36, "B2GP-PLYP-D3(BJ)": 0.18}, {"member": "Hf(CF3)(OMe)3", "note": "In ωB97M-V the anion lies above the neutral and a free electron, so it's at best metastable.", "ωB97M-V": -0.01, "PBE0-D3(BJ)": -0.01, "r²SCAN-D4": 0.09, "B2GP-PLYP-D3(BJ)": -0.08}], "agreement": {"margin": 0.05, "all methods": {"on_each_member's_sign": {"agree": 2, "disagree": 1}, "on_each_pair's_order": {"agree": 3, "disagree": 0}}, "PBE0-D3(BJ) against ωB97M-V": {"on_each_member's_sign": {"agree": 2, "disagree": 0, "too_close_to_tell": 1}, "on_each_pair's_order": {"agree": 3, "disagree": 0}, "mean_difference": -0.08, "mean_absolute_difference_as_percent_of_the_mean_size": 15.9, "mean_absolute_difference_in_changes_between_members_as_percent_of_their_mean_size": 17.2}, "r²SCAN-D4 against ωB97M-V": {"on_each_member's_sign": {"agree": 2, "disagree": 0, "too_close_to_tell": 1}, "on_each_pair's_order": {"agree": 3, "disagree": 0}, "mean_difference": -0.107, "mean_absolute_difference_as_percent_of_the_mean_size": 43.7, "mean_absolute_difference_in_changes_between_members_as_percent_of_their_mean_size": 48.4}, "B2GP-PLYP-D3(BJ) against ωB97M-V": {"on_each_member's_sign": {"agree": 2, "disagree": 0, "too_close_to_tell": 1}, "on_each_pair's_order": {"agree": 3, "disagree": 0}, "mean_difference": -0.18, "mean_absolute_difference_as_percent_of_the_mean_size": 35.8, "mean_absolute_difference_in_changes_between_members_as_percent_of_their_mean_size": 23.8}}}, {"quantity": "the peak of the total cross section for ionisation by electrons, in Å²", "methods_and_checks": ["The binary-encounter-Bethe (BEB) model, on PySCF's Hartree–Fock orbitals with its threshold moved to DFT's ionisation energy, or on G₀W₀'s levels from ωB97X-D3(BJ). Both have core potentials beyond Ne. On 1 measured peak cross section of a transition metal's compound, BEB on Hartree–Fock's levels is off by 0.30 Å² (2.0%), but that is too few to judge."], "members": [{"member": "Ti(CF3)(OMe)3", "BEB on Hartree–Fock's levels": 19.3, "BEB on G₀W₀'s levels": 23.1}, {"member": "Zr(CF3)(OMe)3", "BEB on Hartree–Fock's levels": 20.1, "BEB on G₀W₀'s levels": 23.9}, {"member": "Hf(CF3)(OMe)3", "BEB on Hartree–Fock's levels": 20.0, "BEB on G₀W₀'s levels": 23.7}], "agreement": {"BEB on G₀W₀'s levels against BEB on Hartree–Fock's levels": {"on_each_member's_sign": {"agree": 3, "disagree": 0}, "on_each_pair's_order": {"agree": 3, "disagree": 0}, "mean_difference": 3.77, "mean_absolute_difference_as_percent_of_the_mean_size": 19.0, "mean_absolute_difference_in_changes_between_members_as_percent_of_their_mean_size": 12.5}}}, {"quantity": "the mean static electronic polarisability, in Å³", "methods_and_checks": ["ωB97M-V without its VV10 term, in PySCF, with all electrons in x2c-TZVPPall and diffuse functions. The polarisability is the electronic part alone, from the dipole in small static fields. The check that follows covers only the members that are marked as within it. On 16 measured polarisabilities (of hydrides, halides, three metallocenes and OsO4), ωB97M-V is off by a mean of 0.31 Å³ (3.6%), which passes the limit of 6% that was set beforehand, as do its trends."], "members": [{"member": "Ti(CF3)(OMe)3", "ωB97M-V": 16.2}, {"member": "Zr(CF3)(OMe)3", "ωB97M-V": 16.6}, {"member": "Hf(CF3)(OMe)3", "ωB97M-V": 16.2}]}]}